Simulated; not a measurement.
{"material": "A free film of tetragonal (P4₂/nmc) ZrO2 with (112) faces, 8 layers of cations thick, at its crystal's own lattice, with 1 × (H2O taken up) on each face of the cell", "series": ["A free film of tetragonal (P4₂/nmc) ZrO2 with (112) faces, 8 layers of cations thick, at its crystal's own lattice, with both faces ended alike. What changes is the ending.", "A free film of a compound in the phase tetragonal (P4₂/nmc) with (112) faces, 8 layers of cations thick, at its crystal's own lattice, with 1 × (H2O taken up) on each face of the cell. What changes is the compound.", "A free film of ZrO2 with faces that come from the fluorite cube's {110}, 8 layers of cations thick, at its crystal's own lattice, with 1 × (H2O taken up) on each face of the cell. What changes is the phase and its face.", "A free film of tetragonal (P4₂/nmc) ZrO2 with (112) faces, 8 layers of cations thick, at its crystal's own lattice, with n × (H2O taken up) on each face of the cell. What changes is the number n."], "method": "Plane-wave PAW DFT in VASP 6.6.1, with static nuclei and a 600 eV cutoff, on a neutral periodic film of Zr16O34H4 with 14 Å of vacuum and a dipole correction. It was cut from the crystal's r²SCAN+rVV10 structure (indexed on a cell of 3.595, 3.595 and 5.204 Å at 90.0°, 90.0° and 90.0°), with a face of 5.084 × 7.275 Å at 90.0°. Energies are on a 2×1 k-mesh that is shifted off Γ. Levels are on a 2×2 one with Γ, which can miss a band's edge, and so are HSE06's energies, as differences from r²SCAN+rVV10's. One-shot HSE06 is HSE06's energy and levels on r²SCAN+rVV10's orbitals, without self-consistency. There is no vibrational energy, substrate or electrode. The learned potential PET-MAD, with an electrostatic term of ours, relaxed 453 arrangements of a face on 1 cut of the crystal, with the inside held, and then 48 whole films. It also relaxed 5 starts made from the forms that like films take at another thickness or strain, in a smaller cell or in a like compound. With steps from PET-MAD, r²SCAN+rVV10 relaxed 4 structures, and this is the lowest that keeps the phase. The others ended +0.02, +0.04 and -0.15 eV from it. No larger cell was searched, and no other phase unless this film or a like one fell into it. Every atom was free, with no symmetry. The other functionals' values are single points on that structure and on its crystal's. By our own marks, a film keeps its phase if at most a twentieth of its middle layers' bonds break, as few are new, and as vectors they lie within 0.3 Å of the crystal's on average, and keep 40% of the differences between their lengths. A bond that moves by over 1.2 Å counts as broken.", "known_errors": ["r²SCAN+rVV10's adsorption energies of water, with no vibrations, against 10 heats measured on oxides' powders: 39% off on average (our mark is 25%), and 10 are too large in size; the changes between them are 59% off (mark 50%), and 26 of 33 go the right way. This missed our marks.", "r²SCAN+rVV10's adsorption energies of water and ammonia, with no vibrations, against 6 from thermal desorption off single faces of TiO2 and MgO: 24% off on average (our mark is 25%), and 5 are too large in size; the changes between them are 40% off (mark 50%), and 6 of 6 go the right way. This met our marks.", "r²SCAN+rVV10's surface energies with water, against 7 measured on powders: 62% off on average (our mark is 25%), and 0 are too large in size; the changes between them are 92% off (mark 50%), and 13 of 17 go the right way. This missed our marks.", "The crystals' ionisation energies in HSE06, one-shot or self-consistent, against 9 from photoemission on oxides and GaN: 7% off on average (our mark is 10%), and 3 are too large in size; the changes between them are 71% off (mark 50%), and 24 of 27 go the right way. This missed our marks.", "A search with twice the effort, from another seed, found a lower form, by over 0.02 J/m², in 3 of 34 films with an ending or moved ions that keep their phase. The largest gain was 0.09 J/m², or 8% of their mean surface energy.", "The records give the forms so found, but a film with no such start may have missed as much.", "With hydrogen on the faces, the levels depend on which of several nearly tied arrangements is lowest. In 33 of our first 94 watered films with several forms, those within 0.1 eV of each other differed by over 0.5 eV in the vacuum's step, and by up to 1.9 eV, or 30% of an ionisation energy.", "In PBEsol, Quantum ESPRESSO's energies for each area differ from VASP's by 1.1% on average, in 82 of our bare films.", "On average over the 319 of our bare ZrO2 films that had both, one-shot HSE06 differs from self-consistent HSE06 by 0.2% in the energy for each area, +0.05 eV (+0.6%) in the ionisation energy and +0.12 eV (+2.4%) in the gap."], "doubts": ["Some of these results are doubtful; see the notes after them."], "thickness_at_the_crystal's_density_nm": 1.45, "r²SCAN+rVV10_phase": "Of the 96 bonds that its middle has as cut, it has broken 2, and it has made 0 new. As vectors they lie 0.19 Å from the crystal's, and have 95% of the differences between their lengths. The coordination there is 6.7. So it keeps its phase. It is only metastable, as another film that was found lies 0.15 eV a cell (9 meV per cation) lower in r²SCAN+rVV10, at the same lattice. Of the 96 bonds that that one's middle has as cut, it has broken 11, and it has made 0 new. As vectors they lie 0.46 Å from the crystal's, and have 119% of the differences between their lengths. The coordination there is 6.7. So it has left its phase, as it was cut. Of the compound's crystals that we calculated, each turned and strained to fit, the nearest to its middle is polar orthorhombic (Pca2₁), with the atoms a root-mean-square 0.14 Å off, and the next is non-polar orthorhombic (Pbcn), at 0.36 Å.", "energies": {"about": "The film's energy over that of its crystal and the gases, for the area of its two faces, so it's their mean. The cell takes up 2 H2O, as free molecules at 0 K.", "surface_energy_J_per_m2": {"r²SCAN+rVV10": 0.908, "r²SCAN": 0.698, "PBEsol": 0.635, "LDA": 0.767, "one-shot HSE06": 0.59, "spread_as_percent_of_the_main_value": 35}, "the_compound's_usual_phase": "monoclinic (P2₁/c)", "the_film's_energy_over_that_phase's_crystal_and_the_gases_meV_per_cation": {"r²SCAN+rVV10": 322.9, "r²SCAN": 281.1, "PBEsol": 261.8, "LDA": 276.2, "one-shot HSE06": 266.8}, "its_own_crystal's_part_of_that_meV_per_cation": {"r²SCAN+rVV10": 60.9, "r²SCAN": 79.8, "PBEsol": 78.7, "LDA": 54.7, "one-shot HSE06": 96.6}, "coverage": "2.70 × (H2O taken up) per nm²", "energy_of_the_change_from_the_bare_film_eV": {"for": "each (H2O taken up)", "r²SCAN+rVV10": -2.31, "r²SCAN": -2.212, "PBEsol": -2.147, "LDA": -2.468, "one-shot HSE06": -2.177, "methods_agree_on_the_sign": "yes"}}, "r²SCAN+rVV10_stress": {"about": "The film's stress beyond its crystal's, as the mean of its two faces. It's positive where a face would shrink, and x is along the cell's first axis.", "surface_stress_N_per_m": {"xx": -1.57, "yy": 2.6, "xy": -0.05}}, "levels_eV": {"the_top's_vacuum_over_the_bottom's": {"r²SCAN+rVV10": -0.01, "r²SCAN": -0.01, "PBEsol": -0.01, "LDA": -0.01}, "about_the_edges": "Against the vacuum beside each face. The film's own edges are its last filled and first empty levels, wherever in the film they lie. The crystal's edges are those of the bulk, placed by the mean potential at the middle layers' cations, so they leave out surface states and confinement.", "the_film's_own_edges": {"r²SCAN+rVV10": {"top": {"ionisation_energy": 7.29, "electron_affinity": 2.83}, "bottom": {"ionisation_energy": 7.3, "electron_affinity": 2.84}, "gap": 4.46}, "one-shot HSE06": {"top": {"ionisation_energy": 8.05, "electron_affinity": 2.33}, "bottom": {"ionisation_energy": 8.06, "electron_affinity": 2.34}, "gap": 5.72}}, "the_crystal's_edges": {"r²SCAN+rVV10": {"top": {"ionisation_energy": 7.67, "electron_affinity": 3.08}, "bottom": {"ionisation_energy": 7.68, "electron_affinity": 3.1}, "gap": 4.58}, "one-shot HSE06": {"top": {"ionisation_energy": 8.39, "electron_affinity": 2.59}, "bottom": {"ionisation_energy": 8.4, "electron_affinity": 2.6}, "gap": 5.8}}, "change_in_the_crystal's_ionisation_energy_from_the_bare_film_as_the_faces'_mean": {"r²SCAN+rVV10": 0.58, "one-shot HSE06": 0.57, "methods_agree_on_the_sign": "yes"}}, "r²SCAN+rVV10_structure": {"about": "Coordinations are Hoppe's effective ones, with their weighted bond lengths. An anion's charge is Bader's, with its hydrogens'. A face's anions are those down to 1.2 Å under its outer layer of cations.", "space_group_within_0.05_A": "P2_1", "its_cut_leaves_two_like_faces": true, "the_crystal": {"coordination": 6.7, "bond_A": 2.156, "bader_charge_e": 2.69, "anions": ["8 O on 4 cations at 2.23 Å, -1.34 e"]}, "layers_of_cations_from_the_top": {"coordination": [5.6, 6.1, 6.9, 6.5, 6.5, 7.0, 6.0, 5.6], "bond_A": [2.089, 2.118, 2.173, 2.149, 2.148, 2.176, 2.117, 2.089], "bader_charge_e": [2.65, 2.66, 2.69, 2.68, 2.68, 2.7, 2.66, 2.65]}, "spacings_between_them_A": [1.679, 1.886, 1.824, 1.804, 1.823, 1.886, 1.675], "their_changes_from_the_crystal's_percent": [-7.7, 3.7, 0.3, -0.8, 0.3, 3.8, -7.9], "each_face's_anions_and_any_foreign_ones_inside": {"top": ["3 O on 3 cations at 2.11 Å, -1.31 e", "2 OH on 1 cation at 1.96 Å, -0.64 e"], "bottom": ["3 O on 3 cations at 2.11 Å, -1.31 e", "2 OH on 1 cation at 1.96 Å, -0.64 e"]}, "cell_A": [[5.084, 0.0, 0.0], [0.0, 7.275, 0.0], [0.0, 0.0, 31.6]], "fractional_positions": {"H": "0.1629 0.3052 0.7779; 0.1099 0.6265 0.7593; 0.6118 0.7589 0.2402; 0.6674 0.0802 0.2221", "O": "0.0771 0.3781 0.7567; 0.1098 0.7501 0.7473; 0.7024 0.0882 0.7066; 0.1829 0.0770 0.6949; 0.7500 0.5747 0.6924; 0.2293 0.3789 0.6548; 0.2027 0.7872 0.6457; 0.6978 0.8591 0.6410; 0.7231 0.2999 0.6368; 0.2611 0.1011 0.5940; 0.7715 0.5894 0.5908; 0.2673 0.5473 0.5812; 0.7864 0.0606 0.5738; 0.2527 0.8439 0.5359; 0.7466 0.3495 0.5321; 0.2416 0.2942 0.5237; 0.7485 0.7914 0.5229; 0.2496 0.5929 0.4760; 0.7418 0.0898 0.4752; 0.2470 0.0338 0.4670; 0.7531 0.5397 0.4632; 0.2858 0.3230 0.4252; 0.7660 0.8358 0.4180; 0.2703 0.7947 0.4081; 0.7599 0.2836 0.4050; 0.2197 0.0844 0.3622; 0.1967 0.5253 0.3580; 0.7014 0.5970 0.3533; 0.7250 0.0052 0.3448; 0.2470 0.8096 0.3065; 0.6806 0.3070 0.3043; 0.2004 0.2964 0.2925; 0.6107 0.6349 0.2519; 0.5787 0.0064 0.2428", "Zr": "0.9431 0.3152 0.6994; 0.9391 0.8506 0.6977; 0.4583 0.0867 0.6506; 0.5080 0.5807 0.6403; 0.9965 0.8278 0.5867; 0.9922 0.3233 0.5848; 0.4981 0.0712 0.5285; 0.4952 0.5698 0.5275; 0.9951 0.8139 0.4715; 0.9979 0.3122 0.4704; 0.4918 0.0605 0.4140; 0.4957 0.5562 0.4126; 0.0061 0.8034 0.3587; 0.9566 0.2987 0.3484; 0.4377 0.5339 0.3013; 0.4404 0.0690 0.2999"}}, "notes_on_the_results": {"doubts": ["The bare film that its change counts from is only metastable, 0.11 J/m² over one that has left the phase, in r²SCAN+rVV10.", "No barrier towards the lower film was calculated, so this one may only rest on a shoulder on the way there."]}, "run_times": ["a crystal's r²SCAN+rVV10 relaxation in VASP, with steps from PET-MAD, 10 runs (12 to 24 atoms): 274 to 1,537 s each on 16 vCPUs (AMD EPYC, Intel Xeon).", "a search of the faces with the learned potential PET-MAD, 5 runs (48 to 54 atoms): 239 to 364 s each on 16 vCPUs (AMD EPYC, Intel Xeon).", "a film's r²SCAN+rVV10 relaxation in VASP, with steps from PET-MAD, 8 runs (48 to 54 atoms): 267 to 827 s each on 16 vCPUs (AMD EPYC, Intel Xeon).", "relaxations with the learned potential PET-MAD, 4 runs (48 to 54 atoms): 41 to 134 s each on 8 vCPUs (AMD EPYC, Intel Xeon).", "a film's single points in VASP, in r²SCAN+rVV10, r²SCAN, PBEsol and the LDA, with Bader's charges by critic2, 2 runs (48 to 54 atoms): 713 to 802 s each on 16 vCPUs (AMD EPYC).", "a film's one-shot HSE06 single point in VASP, after one in r²SCAN+rVV10, 2 runs (48 to 54 atoms): 776 to 1,104 s each on 16 vCPUs (AMD EPYC).", "a crystal's single points in VASP, in r²SCAN+rVV10, r²SCAN, PBEsol and the LDA, with Bader's charges by critic2 (12 atoms): 152 s on 8 vCPUs (Intel Xeon).", "a crystal's one-shot HSE06 single point in VASP, after one in r²SCAN+rVV10, 3 runs (12 atoms): 183 to 213 s each on 8 vCPUs (AMD EPYC).", "a crystal's single points in VASP, in r²SCAN+rVV10, r²SCAN, PBEsol and the LDA, with Bader's charges by critic2, 2 runs (12 atoms): 155 to 179 s each on 16 vCPUs (AMD EPYC).", "a film's HSE06 single point in VASP, after one in r²SCAN+rVV10 (48 atoms): 4,125 s on 32 vCPUs (Intel Xeon).", "a crystal's HSE06 single point in VASP, after one in r²SCAN+rVV10 (12 atoms): 835 s on 32 vCPUs (AMD EPYC).", "a crystal's r²SCAN+rVV10 relaxation in VASP, with steps from PET-MAD, 2 runs (12 atoms): 330 to 446 s each on 8 vCPUs (Intel Xeon).", "a molecule's r²SCAN+rVV10 relaxation in VASP, and its single points in the other functionals (3 atoms): 457 s on 16 vCPUs (AMD EPYC)."]}